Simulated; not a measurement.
{"formula": "Al2GeO4F2", "space_group": "Pnma", "property": "band gap under pressure", "method": {"name": "r²SCAN, from cells of slightly less and more volume with the shape and atoms relaxed, at 0 K", "program": "dft", "known_error": "In our tests of r²SCAN on nine mostly stiff crystals without moments, the gap's dE/d ln V was on average 1.0 eV from the measured one and its dE/dP 7 meV per GPa, though a soft crystal's error per GPa can be many times that."}, "notes": ["The remaining notes are on the crystal's structure and ground state.", "The gap in r²SCAN is typically 20 to 30% too narrow, by our tests."], "values": {"gap_slope_with_pressure_meV_per_GPa": 51.1, "gap_slope_with_log_volume_eV": -7.39, "least_direct_gap_slope_with_log_volume_eV": -7.39, "hydrostatic_bulk_modulus_GPa": 145}, "structure": {"cell": {"a": 8.988, "b": 8.529, "c": 4.758}, "sites": [["Al", "8d", 0.131, 0.082, 0.093], ["Ge", "4c", 0.4399, 0.25, 0.9003], ["O", "4c", 0.0345, 0.25, 0.2786], ["O", "4c", 0.2462, 0.25, 0.9563], ["O", "8d", 0.0088, 0.5838, 0.2063], ["F", "8d", 0.249, 0.5534, 0.8959]], "relaxed_in": "r²SCAN", "starting_structure": "a measured one from the Crystallography Open Database"}, "ground_state": {"method": "r²SCAN", "program": "dft", "energy_above_hull_meV_per_atom": 0, "band_gap_eV": 5.23, "magnetic_order": "none"}, "notes_on_the_results": {"notes": ["With 2% less and more volume (steps of 0.02 in ln V), and the shape and atoms relaxed, the pressure changes by +2.96 and −2.82 GPa, which is a bulk modulus of 145 GPa. Each 1% of volume changes a by 0.25%, b by 0.36% and c by 0.39%.", "The r²SCAN gap changes by +145 meV when squeezed and by −151 meV when stretched, so dE/d ln V is −7.39 eV and dE/dP is 51.1 meV per GPa.", "The gap stays direct, so the least direct gap has nearly the same slope."]}, "run_times": {"this_property": ["r²SCAN relaxation in a fixed cell, 6 runs (36 atoms, 108 k-points): from 13 s (1 step) to 33 s (5 steps) on 16 vCPUs (AMD EPYC), summing to 2.3 min.", "r²SCAN single point with band energies, 3 runs (36 atoms, 24 k-points, bands at 46 k-points): 11 s each on 16 vCPUs (AMD EPYC), summing to 33 s.", "Together these used 45 vCPU-minutes."]}}